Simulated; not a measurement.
{"material": "HfO2 with Sr on 3.12% of the cation sites and W on 3.12% of the cation sites, stress-free", "series": ["Fluorite oxides with 1 Sr on cation sites and 1 W on cation sites, in a cell of 32 formula units, stress-free: the host changes", "HfO2 with 1 X on cation sites and 1 W on cation sites, in a cell of 32 formula units, stress-free: the element X changes", "HfO2 with n Sr on cation sites and n W on cation sites, in a cell of 32 formula units, stress-free: the number n changes"], "method": "Plane-wave PAW DFT in our DFT code, with static nuclei, in a neutral periodic cell of 32 formula units, Hf30SrWO64. Structures were searched with the learned potential PET-MAD, which also proposed the steps, and relaxed on r²SCAN+rVV10's forces at the k-point (¼, ¼, ¼). Values in r²SCAN, PBEsol and LDA are each relaxed again in that functional, on its own lattice, and HSE06's are single points on the r²SCAN+rVV10 structures. Energies, gaps and charges are taken on four k-points that include Γ, after a search for lower electronic states, which also tries spin in the main method, and in the others if the gap is narrow. A gap is between the last filled and the first empty level there, a defect's included. The smooth cutoff is centred at 570 eV, or 510 eV in HSE06. The cell's edges are free and its angles held. The polar phase's long axis is a, its polar and spacer layers alternate along b, and its polar axis is c. Space groups are those of the pure oxides. The starting state was tested for a plateau by relaxing its atoms further, towards 0.001 eV/Å, and then its cell if they moved, and any fall of over 0.5 meV per formula unit was kept. The reversed states and any minimum on a route weren't tested so. The cations are in one fixed quasi-random arrangement. Coordinations are Hoppe's effective ones, with their weighted bond lengths. The dopants' and vacancies' sites aren't searched again in the reversed state, so it can differ in energy. Uniform reversal is a climbing elastic band on which the rows of anions along c are held in step, as is the ions' net shift along a and b. The atoms are otherwise free. A barrier is its top over the starting state. That top wasn't tested for a second unstable direction, so a lower way may lie beside it. The polarisation is half the charge that a reversal moves along c, by Berry phases. Those phases, and the images' and the reversed state's energies, are at (¼, ¼, ¼). The steepest slope is the field along c at which the band's own path would run downhill throughout. Nothing is relaxed in a field, so it only estimates the intrinsic coercive field. Real films switch by nuclei and moving walls, at lower fields. The free path holds no atoms, and its barrier depends on the cell's size. It was searched with PET-MAD, on which its way between the saddles rests. The other methods have only the saddle that is highest in the main one.", "known_errors": ["The checks against measurements give mean differences, for r²SCAN+rVV10 unless another method is named. Our marks were set beforehand. A value's is in brackets, and changes between compositions or stresses have to be within 50% of their size, with 80% going the right way.", "The polarisation by the tetragonal route, against spontaneous ones inferred from Y-doped HfO2 films: 12% off on 3 values (mark 20%). This met our marks.", "That polarisation, against √3 times the remanent one of (111) HfO2 films with Ce, Y or Zr: 2.1 times as large on 5 values (mark 20%); the changes are 46% off; 2 of 2 go the right way. This missed our marks. A remanent value counts only the part of a film that is polar and switches.", "The steepest slope of a uniform reversal's energy against its polarisation, on the route where it's least, against the coercive fields along c of (111) HfO2 films with Ce, Y or Zr: 7.7 times as large on 5 values (mark 50%). This missed our marks. Films switch by nuclei and moving walls.", "Barriers have no measured values. Other dopants weren't checked, nor the effects of vacancies or strain.", "VASP's r²SCAN+rVV10 differs by 4% on 22 barriers (of 74 meV per formula unit on average).", "In undoped crystals, on 24 barriers (of 106 meV per formula unit on average), the differences from the RPA are 5% for r²SCAN+rVV10, 7% for r²SCAN, 5% for PBEsol, 9% for LDA and 12% for HSE06.", "The free path is searched twice, the second time harder, and the lower sound one is kept. ", "Our DFT code warns that the Berry phases' mesh is coarse, but 2×2×4 k-points changed 15 polarisations by 0.3% at most.", "Another quasi-random arrangement of the dopants changed 48 uniform barriers by 11% on average, and 37 meV per formula unit at most."], "doubts": ["Some of these results are doubtful; see the notes after them."], "starting_state": {"r²SCAN+rVV10": {"a_b_c_A": [5.245, 5.033, 5.06], "volume_per_cation_site_A3": 33.39, "by_element": {"Sr": {"coordination": 6.8, "bond_A": 2.375, "bader_charge_e": 1.59}, "Hf": {"coordination": 6.7, "bond_A": 2.13, "bader_charge_e": 2.73}, "W": {"coordination": 6.3, "bond_A": 1.973, "bader_charge_e": 3.14}, "O": {"coordination": 3.3, "bond_A": 2.122, "bader_charge_e": -1.35}}, "mean_anion_shifts_from_fluorite_A": {"tetragonal_along_a": 0.354, "polar_along_c": 0.283, "antipolar_along_c": 0.284}}, "gap_eV": {"r²SCAN+rVV10": 2.76, "HSE06": 3.81}}, "uniform_reversal": {"by the tetragonal structure": {"motion": "The threefold oxygens go back through their fluorite sites, and the same layers end polar.", "barrier_meV_per_formula_unit": {"r²SCAN+rVV10": 63.6, "r²SCAN": 61.5, "PBEsol": 60.1, "LDA": 66.4, "HSE06": 55.1}, "polarisation_uC_per_cm2": {"r²SCAN+rVV10": 53.0, "r²SCAN": 50.5, "PBEsol": 53.2, "LDA": 56.1}, "steepest_slope_as_a_field_there_and_back_MV_per_cm": {"r²SCAN+rVV10": [13.0, 15.2], "r²SCAN": [11.2, 10.7], "PBEsol": [13.2, 15.1], "LDA": [17.9, 18.3]}, "reversed_state's_energy_meV_per_formula_unit": {"r²SCAN+rVV10": -6.6, "r²SCAN": -6.4, "PBEsol": -5.8, "LDA": -5.9}, "r²SCAN+rVV10": {"tetragonal_minimum": "a distorted one, in which only 50% of the Hf and Zr that could have eight bonds keep them", "anions'_mean_travel_against_the_cations_A": 0.568, "effective_charge_of_an_anion_over_that_travel_e": -1.95, "images": {"charge_switched_uC_per_cm2": [0.0, 7.9, 16.0, 24.1, 31.9, 40.2, 47.6, 56.1, 68.6, 78.3, 88.1, 97.2, 106.0], "energy_meV_per_formula_unit": [0.0, 10.6, 31.8, 50.2, 56.3, 51.3, 45.8, 53.8, 63.6, 57.3, 35.0, 7.0, -6.6], "largest_force_left_eV_per_A": 0.05}}, "top": {"r²SCAN+rVV10": {"a_b_c_A": [5.229, 5.077, 5.066], "volume_per_cation_site_A3": 33.63, "by_element": {"Sr": {"coordination": 7.8, "bond_A": 2.428, "bader_charge_e": 1.59}, "Hf": {"coordination": 6.3, "bond_A": 2.123, "bader_charge_e": 2.73}, "W": {"coordination": 4.7, "bond_A": 1.859, "bader_charge_e": 3.1}, "O": {"coordination": 3.1, "bond_A": 2.111, "bader_charge_e": -1.35}}, "mean_anion_shifts_from_fluorite_A": {"tetragonal_along_a": 0.297, "polar_along_c": -0.077, "antipolar_along_c": -0.076}}, "gap_eV": {"r²SCAN+rVV10": 3.3, "HSE06": 4.35}}}, "with the layers changing roles": {"motion": "The spacer layers turn polar as the polar ones turn into spacers. Halfway is the Pbcn structure, or the tetragonal one where the antipolar shift vanishes.", "barrier_meV_per_formula_unit": {"r²SCAN+rVV10": 70.3, "r²SCAN": 44.6, "PBEsol": 67.7, "LDA": 110.6, "HSE06": 33.2}, "HSE06_along_the_band": {"about": "The r²SCAN+rVV10 top is image 8, where the start is 0. HSE06 was run on each inner image whose r²SCAN+rVV10 energy over the start is positive and exceeds 80% of HSE06's at that top, and its highest counts as its top. Its own path wasn't relaxed.", "energy_by_image_meV_per_formula_unit": {"2": 16.7, "3": 21.8, "4": 14.1, "5": -2.3, "6": -14.8, "7": 5.4, "8": 27.9, "9": 33.2, "10": 23.0}}, "another_way": "In r²SCAN+rVV10 this band keeps an antipolar shift halfway, as the Pbcn structure does. A second band to the same state, begun by the tetragonal structure, has a barrier of 64.5 meV per formula unit. So this route's other values aren't for the lowest way to that state.", "polarisation_uC_per_cm2": {"r²SCAN+rVV10": 53.1, "r²SCAN": 50.6, "PBEsol": 53.3, "LDA": 56.1}, "steepest_slope_as_a_field_there_and_back_MV_per_cm": {"r²SCAN+rVV10": [11.4, 12.8], "r²SCAN": [17.7, 10.0], "PBEsol": [11.9, 12.2]}, "reversed_state's_energy_meV_per_formula_unit": {"r²SCAN+rVV10": 0.9, "r²SCAN": 1.4, "PBEsol": 0.9, "LDA": 0.3}, "no_field": "In LDA the band takes another way, or is too irregular for one.", "antipolar_shift_near_halfway_A": {"r²SCAN+rVV10": 0.39, "r²SCAN": 0.4, "PBEsol": 0.39, "LDA": 0.39}, "r²SCAN+rVV10": {"anions'_mean_travel_against_the_cations_A": 0.568, "effective_charge_of_an_anion_over_that_travel_e": -1.95, "images": {"charge_switched_uC_per_cm2": [0.0, 10.0, 20.7, 31.0, 39.9, 47.8, 53.1, 57.3, 65.4, 75.0, 85.3, 96.3, 106.2], "energy_meV_per_formula_unit": [0.0, 13.1, 38.3, 56.8, 61.8, 58.4, 54.0, 63.0, 70.3, 64.0, 42.4, 14.1, 0.9], "largest_force_left_eV_per_A": 0.05}}, "top": {"r²SCAN+rVV10": {"a_b_c_A": [5.516, 5.007, 5.127], "volume_per_cation_site_A3": 35.4, "by_element": {"Sr": {"coordination": 6.5, "bond_A": 2.392, "bader_charge_e": 1.59}, "Hf": {"coordination": 5.8, "bond_A": 2.088, "bader_charge_e": 2.73}, "W": {"coordination": 5.5, "bond_A": 1.906, "bader_charge_e": 3.17}, "O": {"coordination": 2.8, "bond_A": 2.08, "bader_charge_e": -1.36}}, "mean_anion_shifts_from_fluorite_A": {"tetragonal_along_a": 0.475, "polar_along_c": -0.076, "antipolar_along_c": 0.31}}, "gap_eV": {"r²SCAN+rVV10": 3.32, "HSE06": 4.38}}}, "across the cation planes": {"motion": "The threefold oxygens go on through a plane of cations, by the Pbcm structure. That moves charge the opposite way to the other two routes.", "barrier_meV_per_formula_unit": {"r²SCAN+rVV10": 158.3, "r²SCAN": 171.1, "PBEsol": 158.7, "LDA": 154.9, "HSE06": 187.1}, "polarisation_uC_per_cm2": {"r²SCAN+rVV10": 68.3, "r²SCAN": 70.0, "PBEsol": 68.2, "LDA": 67.5}, "steepest_slope_as_a_field_there_and_back_MV_per_cm": {"r²SCAN+rVV10": [17.7, 19.5], "r²SCAN": [18.9, 20.6], "PBEsol": [18.3, 20.4], "LDA": [18.7, 21.7]}, "reversed_state's_energy_meV_per_formula_unit": {"r²SCAN+rVV10": 1.1, "r²SCAN": 1.5, "PBEsol": 1.0, "LDA": 0.5}, "r²SCAN+rVV10": {"anions'_mean_travel_against_the_cations_A": 0.697, "effective_charge_of_an_anion_over_that_travel_e": -2.04, "images": {"charge_switched_uC_per_cm2": [0.0, 7.8, 18.1, 32.1, 50.0, 70.6, 89.5, 105.4, 118.5, 128.9, 136.6], "energy_meV_per_formula_unit": [0.0, 9.9, 42.3, 92.9, 139.7, 158.2, 142.4, 96.7, 44.3, 10.8, 1.1], "largest_force_left_eV_per_A": 0.05}}, "top": {"r²SCAN+rVV10": {"a_b_c_A": [5.255, 4.973, 4.997], "volume_per_cation_site_A3": 32.64, "by_element": {"Sr": {"coordination": 6.9, "bond_A": 2.404, "bader_charge_e": 1.58}, "Hf": {"coordination": 6.3, "bond_A": 2.12, "bader_charge_e": 2.72}, "W": {"coordination": 5.7, "bond_A": 1.928, "bader_charge_e": 3.12}, "O": {"coordination": 3.1, "bond_A": 2.102, "bader_charge_e": -1.35}}, "mean_anion_shifts_from_fluorite_A": {"tetragonal_along_a": 0.374, "polar_along_c": 0.635, "antipolar_along_c": 0.632}}, "gap_eV": {"r²SCAN+rVV10": 2.75, "HSE06": 3.79}}}}, "easiest_uniform_route": {"r²SCAN+rVV10": "by the tetragonal structure or with the layers changing roles (within 2 meV)", "r²SCAN": "with the layers changing roles", "note": "r²SCAN+rVV10 counts the second band with the layers changing roles. The other methods have only the first bands."}, "lowest_free_path_found": {"search": "PET-MAD relaxed 14 paths, towards 3 reversed states. The one that was kept, by its r²SCAN+rVV10 top, began as the route by the tetragonal structure, taken as a moving front. It has 1 high summit in PET-MAD, of which r²SCAN+rVV10 refined 1. No path began from the second, lower band with the layers changing roles, which might have led to a lower one.", "barrier_meV_per_formula_unit": {"r²SCAN+rVV10": 50.0, "r²SCAN": 48.2, "PBEsol": 47.2}, "note": "Its rows of oxygen are in step at its top, as at a saddle of uniform reversal, though a single atom can lead the motion there. That top is lower than the bands above found.", "r²SCAN+rVV10": {"barrier_eV_per_cell": 1.6, "rows_of_oxygen_at_the_top": {"under a fifth of the way": 0, "on their way": 8, "over four fifths of the way": 0}}, "top": {"r²SCAN+rVV10": {"a_b_c_A": [5.197, 5.077, 5.064], "volume_per_cation_site_A3": 33.4, "by_element": {"Sr": {"coordination": 7.9, "bond_A": 2.426, "bader_charge_e": 1.59}, "Hf": {"coordination": 6.5, "bond_A": 2.133, "bader_charge_e": 2.74}, "W": {"coordination": 4.3, "bond_A": 1.829, "bader_charge_e": 3.08}, "O": {"coordination": 3.2, "bond_A": 2.119, "bader_charge_e": -1.36}}, "mean_anion_shifts_from_fluorite_A": {"tetragonal_along_a": 0.266, "polar_along_c": -0.001, "antipolar_along_c": -0.018}}, "gap_eV": {"r²SCAN+rVV10": 3.28, "HSE06": 4.34}}}, "changes": {"from": "HfO2, stress-free", "the barrier to uniform reversal by the tetragonal structure, in meV per formula unit": {"r²SCAN+rVV10": -22.0, "r²SCAN": -23.1, "PBEsol": -19.7, "LDA": -12.5, "HSE06": -25.1, "methods_agree_on_the_sign": "yes"}, "the barrier to uniform reversal with the layers changing roles, in meV per formula unit": {"r²SCAN+rVV10": -22.5, "r²SCAN": -20.9, "PBEsol": -22.6, "LDA": -24.0, "HSE06": -18.8, "methods_agree_on_the_sign": "yes"}, "the barrier to uniform reversal across the cation planes, in meV per formula unit": {"r²SCAN+rVV10": -9.4, "r²SCAN": -10.9, "PBEsol": -11.8, "LDA": -11.3, "HSE06": -13.0, "methods_agree_on_the_sign": "yes"}, "the barrier on the lowest free path found, in meV per formula unit": {"r²SCAN+rVV10": -10.9, "PBEsol": -12.8, "methods_agree_on_the_sign": "yes among these, but there is no value in LDA", "note": "The two paths lead to different reversed states, by different routes, which the methods can rank differently. The two paths differ in kind, as only one has its rows in step at its top."}, "the polarisation that reverses by the tetragonal structure, in μC/cm²": {"r²SCAN+rVV10": -0.9, "r²SCAN": -1.7, "PBEsol": -1.2, "LDA": -0.8, "methods_agree_on_the_sign": "yes"}, "the polarisation that reverses across the cation planes, in μC/cm²": {"r²SCAN+rVV10": 0.1, "r²SCAN": 0.7, "PBEsol": 0.5, "LDA": 0.1, "methods_agree_on_the_sign": "too close to tell"}}, "r²SCAN+rVV10_structure_at_the_top_by_the_tetragonal_structure": {"cell_A": [[10.459, 0.0, 0.0], [0.0, 10.154, 0.0], [0.0, 0.0, 10.132]], "fractional_positions": {"Sr": "0.0009 0.9918 0.0124", "Hf": "0.9951 0.0037 0.5169; 0.9860 0.2431 0.2668; 0.9941 0.2520 0.7771; 0.9999 0.4920 0.0301; 0.9893 0.5099 0.5338; 0.0102 0.7523 0.2715; 0.0118 0.7414 0.7828; 0.2642 0.0107 0.2733; 0.2589 0.0101 0.7777; 0.2419 0.2449 0.0253; 0.2386 0.2402 0.5302; 0.2556 0.4897 0.7718; 0.2566 0.7529 0.0165; 0.2305 0.7508 0.5275; 0.4974 0.0052 0.0247; 0.4939 0.0056 0.5287; 0.5178 0.2438 0.2775; 0.5098 0.2498 0.7772; 0.5068 0.5018 0.0169; 0.5032 0.5010 0.5257; 0.5074 0.7560 0.2709; 0.4899 0.7490 0.7667; 0.7590 0.9915 0.2681; 0.7525 0.9990 0.7697; 0.7454 0.2442 0.0263; 0.7515 0.2462 0.5275; 0.7594 0.5073 0.2738; 0.7548 0.5079 0.7804; 0.7399 0.7581 0.0089; 0.7405 0.7495 0.5270", "W": "0.2738 0.4980 0.2745", "O": "0.1538 0.1145 0.1465; 0.1021 0.1439 0.3965; 0.1499 0.0968 0.6314; 0.1230 0.1420 0.8779; 0.0922 0.3511 0.1407; 0.1831 0.3975 0.3879; 0.0975 0.3607 0.6397; 0.1513 0.3863 0.9019; 0.1725 0.5945 0.1659; 0.0903 0.6388 0.4186; 0.1439 0.6139 0.6620; 0.1007 0.6326 0.9250; 0.1144 0.8308 0.1299; 0.1616 0.8827 0.3840; 0.0747 0.8466 0.6180; 0.1565 0.8657 0.8658; 0.3991 0.1436 0.1486; 0.3569 0.1434 0.3995; 0.3935 0.1358 0.6519; 0.3609 0.1250 0.9047; 0.3390 0.3991 0.1337; 0.4262 0.4052 0.3628; 0.3460 0.3872 0.6243; 0.4034 0.3793 0.8858; 0.4121 0.6418 0.1292; 0.3382 0.6384 0.3734; 0.3941 0.6385 0.6245; 0.3509 0.6265 0.8796; 0.3512 0.8946 0.1330; 0.4143 0.8930 0.3810; 0.3376 0.8875 0.6331; 0.3969 0.8764 0.8897; 0.6421 0.1171 0.1524; 0.6047 0.1175 0.4052; 0.6443 0.1225 0.6521; 0.6031 0.1330 0.9057; 0.5909 0.3627 0.1308; 0.6689 0.3620 0.3836; 0.5946 0.3633 0.6327; 0.6519 0.3775 0.8890; 0.6616 0.6148 0.1342; 0.5952 0.6177 0.3871; 0.6429 0.6151 0.6421; 0.6005 0.6306 0.8866; 0.6000 0.8698 0.1381; 0.6591 0.8605 0.3845; 0.5888 0.8676 0.6390; 0.6378 0.8861 0.8924; 0.8786 0.1276 0.1521; 0.8492 0.1236 0.3999; 0.9020 0.1366 0.6431; 0.8466 0.1324 0.8860; 0.8426 0.3734 0.1475; 0.9201 0.3782 0.3995; 0.8445 0.3851 0.6476; 0.9008 0.3755 0.8989; 0.9215 0.6031 0.1769; 0.8439 0.6217 0.4164; 0.8904 0.6344 0.6622; 0.8515 0.6144 0.9191; 0.8456 0.8566 0.1397; 0.9134 0.8894 0.3705; 0.8303 0.9045 0.6085; 0.8765 0.8588 0.8609"}}, "notes_on_the_results": {"doubts": ["The free path reaches the same state as the route by the tetragonal structure over a lower top whose rows are also in step, so that band's barrier may be only an upper bound. The rest of the free path needn't be uniform, though.", "In LDA the band with the layers changing roles turns sharply at its highest image, which thus wasn't climbing when the band ended. So that barrier is only that image's height, and may be no saddle's.", "In LDA no saddle was found near the free path's top, so it has no value there."]}, "run_times": ["tighter r²SCAN+rVV10 relaxations of the phases in our DFT code, 15 runs (96 atoms): 61 to 112 s each on 8 vCPUs (AMD EPYC 9755).", "one route's r²SCAN+rVV10 relaxations and elastic bands in our DFT code, with starts and steps from PET-MAD, 5 runs (96 atoms): 793 to 1,321 s each on 8 vCPUs (AMD EPYC 9755).", "a search for paths with PET-MAD, and its r²SCAN+rVV10 saddles in our DFT code, 2 runs (96 atoms): 1,249 to 1,565 s each on 16 vCPUs (Intel Xeon 6975P-C, Intel Xeon Platinum 8488C).", "r²SCAN+rVV10 single points in our DFT code, with a search for lower electronic states and Bader charges (96 atoms): 2,578 s on 8 vCPUs (AMD EPYC 9755).", "the phases, bands and saddle relaxed again in r²SCAN, in our DFT code, with steps from PET-MAD (96 atoms): 3,604 s on 8 vCPUs (AMD EPYC 9755).", "tighter r²SCAN relaxations of the phases in our DFT code (96 atoms): 669 s on 8 vCPUs (Intel Xeon Platinum 8124M).", "r²SCAN single points in our DFT code, with a search for lower electronic states (96 atoms): 913 s on 8 vCPUs (AMD EPYC 9755).", "the phases, bands and saddle relaxed again in PBEsol, in our DFT code, with steps from PET-MAD (96 atoms): 1,883 s on 8 vCPUs (AMD EPYC 9755).", "tighter PBEsol relaxations of the phases in our DFT code (96 atoms): 295 s on 8 vCPUs (AMD EPYC 9755).", "PBEsol single points in our DFT code, with a search for lower electronic states (96 atoms): 301 s on 8 vCPUs (AMD EPYC 9755).", "the phases, bands and saddle relaxed again in LDA, in our DFT code, with steps from PET-MAD (96 atoms): 2,584 s on 8 vCPUs (AMD EPYC 9755).", "tighter LDA relaxations of the phases in our DFT code (96 atoms): 247 s on 8 vCPUs (AMD EPYC 9755).", "LDA single points in our DFT code, with a search for lower electronic states (96 atoms): 177 s on 8 vCPUs (AMD EPYC 9755).", "HSE06 single points in our DFT code, with a search for lower electronic states, 2 runs (96 atoms): 82 to 94 s each on one H100.", "r²SCAN+rVV10 single points in our DFT code, with a search for lower electronic states and Berry phases (96 atoms): 3,523 s on 8 vCPUs (AMD EPYC 9755).", "r²SCAN single points in our DFT code, with a search for lower electronic states and Berry phases (96 atoms): 3,038 s on 8 vCPUs (AMD EPYC 9755).", "PBEsol single points in our DFT code, with a search for lower electronic states and Berry phases (96 atoms): 748 s on 8 vCPUs (AMD EPYC 9755).", "LDA single points in our DFT code, with a search for lower electronic states and Berry phases (96 atoms): 928 s on 8 vCPUs (AMD EPYC 9755).", "r²SCAN+rVV10 single points in our DFT code, with a search for lower electronic states, 3 runs (96 atoms): 267 to 469 s each on 8 vCPUs (AMD EPYC 9755)."]}